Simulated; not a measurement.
{"layers_of": "CN", "formula": "CN", "series": "Only the coverage changes.", "face": "Mo₅Si₃(110)", "about": "Part of a network of reactions for the thermal atomic layer deposition of Mo5Si3 on itself. The slab was cut from the crystal at rev-vdW-DF2's lattice (a = 9.661, c = 4.905 Å), and is 6.8 Å thick, with its lowest 39% of atoms held and Si outermost. In rev-vdW-DF2 it had the lowest surface energy of 18 endings of 3 low-index faces that aren't polar, each in its smallest cell, at chemical potentials midway between those of the film's equilibria with its two neighbouring solids. In rev-vdW-DF2's tests of this slab with Cl, CO and an adatom, a finer k-mesh than the energies' moved an energy of adsorption by up to 0.01 eV (0.7%), a wider cell (where the site was the same) by 0.010 eV (0.5%), and more held layers by 0.11 eV (5.8%), where the percentages are of those energies' mean size.", "method": "Plane-wave PAW DFT in our DFT code. rev-vdW-DF2 made the structures and vibrations, from starts that learned potentials proposed, and r²SCAN+rVV10, optB88-vdW and RPBE are single points on those structures. optB88-vdW is close kin to rev-vdW-DF2, so their agreement shows little. RPBE has no dispersion, so it binds large fragments too weakly, to the slab and to each other. A star marks what is adsorbed. Energies are electronic, with no zero-point energy unless they say so. PET-MAD ran with D3 dispersion. The slab is Mo30Si24, with its lowest 21 atoms held, in a cell of 1.01 nm² by 25 Å, with a dipole correction. Its k-mesh is 2×2 shifted for structures and 3×3 for energies, which are extrapolated from a Gaussian smearing of 0.2 eV. Each energy had a search for lower electronic states. rev-vdW-DF2's also tested for a magnet, and the other methods have spin only where it found one. Each layer is the lowest that was found with every copy whole and touching the slab, and with no atom of the slab over about 1.8 Å from its site. It has to repeat with the cell, so an order that doesn't fit is missed. Copies may not come within bonding distance, of about 1.25 single bonds, except by metal, Si or B atoms, or as bare P. Nothing here tests a layer against breaking up, or against a compound of the film.", "known_errors": ["Against 9 binding energies of H, O and small molecules on Ru, Rh and Ir, derived from measurements, the mean absolute error was 0.33 eV (29% of the mean size) in rev-vdW-DF2, 0.49 (43%) in r²SCAN+rVV10, 0.33 (29%) in optB88-vdW and 0.29 (25%) in RPBE. In rev-vdW-DF2, all of them were too strong. RPBE's error is mostly that of NH₃ and two alkanes, which it binds too weakly or not at all. In rev-vdW-DF2, 7 differences between them of over 0.2 eV (0.61 on average) were 25% off, and 100% had the right sign. So rev-vdW-DF2 missed our pass mark (0.2 eV and 25%, with differences under 50% off and 85% right in sign). Trends between faces are barely tested. No measured case had a halogen, a precursor or a large ligand, or was on Mo or a compound.", "Against the 7 densest layers seen in vacuum on Ru and Rh, the mean absolute error was 0.10 of a layer (17% of the mean size) in rev-vdW-DF2, 0.14 (23%) in r²SCAN+rVV10, 0.10 (17%) in optB88-vdW and 0.08 (14%) in RPBE. Ours end where one more molecule binds by under 30 kT, partly at assumed temperatures, and Cl's and Br's were 56% and 31% too dense in rev-vdW-DF2, though slow sticking may limit the measured ones. Against 2 measured falls of binding with coverage on Ru, the mean absolute error was 0.18 eV (41% of the mean size) in rev-vdW-DF2, 0.15 (34%) in r²SCAN+rVV10, 0.18 (40%) in optB88-vdW and 0.07 (16%) in RPBE. So rev-vdW-DF2 met our pass mark (20% in the layers, and 0.2 eV and 50% in the falls). No measured case was of a large ligand, or on Mo or a compound.", "For 42 random fragments and faces, a search twice as long from another seed differed by 0.010 eV a copy on average over 216 counts (4% of their mean change with coverage), and 0.24 at worst, where no atom of the slab had moved by over 0.8 Å. Where one had, it was 0.037 eV a copy on average over 69 counts (11% of their mean change with coverage), and 0.23 at worst.", "In 54 random cases with no spin in the narrower cells, VASP's r²SCAN+rVV10 gave the changes in a copy's mean energy with coverage within 0.011 eV of this program's on average (2.4% of their mean size), and 0.05 eV at worst."], "search": "At each count the learned potential PET-MAD began 80 to 128 relaxations, of ordered and random arrangements and of changes to the lowest. Another learned potential also ranked the lowest, with short anneals. DFT relaxed up to 4 of each count, and a lower one may exist.", "reaction": "CH4(g) + NH3(g) → CN* + 3.5 H2(g)", "how_to_read": "A further copy's energy is the mean for those added since the row before. Structures have z from the clean slab's highest atom. Only the last listed copy vibrates, with everything else still, and it needn't be a typical one.", "clean_face_in_rev-vdW-DF2": {"sides_Å": [[10.04, 0.0], [-0.74, 10.01]], "repeats_of_its_smallest_cell": 3, "work_function_eV": 4.92, "highest_atoms_Å": "Mo 1.76 9.10 -2.03; Mo 5.35 5.76 -2.03; Mo 8.95 2.43 -2.03; Mo 5.74 2.58 -2.03; Mo 8.59 9.25 -2.03; Mo 2.15 5.92 -2.03; Si 4.12 0.83 -0.90; Si 6.97 7.51 -0.90; Si 0.53 4.17 -0.90; Mo 3.24 3.49 -1.02; Mo 6.84 0.16 -1.02; Mo -0.35 6.83 -1.02; Mo 1.40 1.51 -1.02; Mo 4.26 8.19 -1.02; Mo 7.85 4.85 -1.02; Si 0.16 9.18 0.00; Si 3.75 5.84 0.00; Si 7.34 2.50 0.00; Si 1.95 7.51 0.00; Si 5.55 4.17 0.00; Si 9.14 0.83 0.00"}, "layers": [{"copies": 1, "per_nm²": 1.0, "each_further_copy_eV": {"rev-vdW-DF2": 1.91, "r²SCAN+rVV10": 2.22, "optB88-vdW": 1.79, "RPBE": 2.4, "range": "0.61 eV, 29% of their mean size (0.43 eV without RPBE)", "signs": "agree"}, "in_rev-vdW-DF2": {"copies_by_their_bonds": {"C to 2 Mo; N to 1 Mo": 1}, "bonds_to_the_slab_Å": {"C–Mo": "2.07 to 2.28", "N–Mo": "2.42"}, "mean_bader_charge_e": -0.79, "work_function_eV": 5.27, "largest_move_of_a_slab_atom_Å": 0.17, "the_last_copy's_wavenumbers_cm-1": "99 208 327 366 484 1887", "structure_Å": "C 2.42 2.61 0.81; N 1.76 1.89 1.50"}}, {"copies": 3, "per_nm²": 3.0, "each_further_copy_eV": {"rev-vdW-DF2": 2.05, "r²SCAN+rVV10": 2.36, "optB88-vdW": 1.93, "RPBE": 2.54, "range": "0.61 eV, 27% of their mean size (0.43 eV without RPBE)", "signs": "agree"}, "mean_of_all_copies_eV": {"rev-vdW-DF2": 2.0, "r²SCAN+rVV10": 2.31, "optB88-vdW": 1.88, "RPBE": 2.49}, "in_rev-vdW-DF2": {"copies_by_their_bonds": {"C to 2 Mo; N to 1 Mo": 3}, "bonds_to_the_slab_Å": {"C–Mo": "2.07 to 2.28", "N–Mo": "2.45"}, "to_the_nearest_other_copy_Å": "4.90", "mean_bader_charge_e": -0.75, "work_function_eV": 5.87, "largest_move_of_a_slab_atom_Å": 0.17, "the_last_copy's_wavenumbers_cm-1": "97 201 325 360 480 1910", "structure_Å": "C 2.41 2.59 0.82; N 1.75 1.88 1.52; C 8.85 5.93 0.82; N 8.19 5.22 1.52; C 5.26 9.27 0.82; N 4.60 8.56 1.52"}}, {"copies": 5, "per_nm²": 5.0, "each_further_copy_eV": {"rev-vdW-DF2": 2.86, "r²SCAN+rVV10": 3.18, "optB88-vdW": 2.7, "RPBE": 3.16, "range": "0.48 eV, 16% of their mean size (0.48 eV without RPBE)", "signs": "agree"}, "mean_of_all_copies_eV": {"rev-vdW-DF2": 2.35, "r²SCAN+rVV10": 2.66, "optB88-vdW": 2.21, "RPBE": 2.76}, "in_rev-vdW-DF2": {"copies_by_their_bonds": {"C to 2 Mo; N to 1 Mo": 3, "C to 1 Si": 2}, "bonds_to_the_slab_Å": {"C–Mo": "2.07 to 2.27", "C–Si": "1.84", "N–Mo": "2.39 to 2.41"}, "to_the_nearest_other_copy_Å": "3.09 to 4.72", "mean_bader_charge_e": -0.75, "work_function_eV": 7.18, "largest_move_of_a_slab_atom_Å": 0.16, "the_last_copy_is_bonded": "C to 1 Si", "the_last_copy's_wavenumbers_cm-1": "45 79 275 330 426 2165", "structure_Å": "C 8.89 5.92 0.77; N 8.24 5.17 1.44; C 5.24 9.31 0.77; N 4.54 8.61 1.44; C 7.09 2.36 1.97; N 6.90 2.25 3.11; C 2.39 2.58 0.79; N 1.71 1.85 1.45; C 1.83 7.22 1.96; N 1.74 7.02 3.11"}}, {"copies": 6, "per_nm²": 6.0, "each_further_copy_eV": {"rev-vdW-DF2": 3.04, "r²SCAN+rVV10": 3.38, "optB88-vdW": 2.89, "RPBE": 3.41, "range": "0.52 eV, 16% of their mean size (0.49 eV without RPBE)", "signs": "agree"}, "mean_of_all_copies_eV": {"rev-vdW-DF2": 2.46, "r²SCAN+rVV10": 2.78, "optB88-vdW": 2.32, "RPBE": 2.87}, "in_rev-vdW-DF2": {"copies_by_their_bonds": {"C to 1 Si": 3, "C to 2 Mo; N to 1 Mo": 3}, "bonds_to_the_slab_Å": {"C–Mo": "2.07 to 2.28", "C–Si": "1.84", "N–Mo": "2.37 to 2.39"}, "to_the_nearest_other_copy_Å": "2.99 to 3.66", "mean_bader_charge_e": -0.75, "work_function_eV": 7.61, "largest_move_of_a_slab_atom_Å": 0.17, "the_last_copy_is_bonded": "C to 1 Si", "the_last_copy's_wavenumbers_cm-1": "56 93 278 322 433 2164", "structure_Å": "C 4.02 5.68 1.95; N 4.26 5.48 3.07; C 5.24 9.30 0.75; N 4.54 8.57 1.38; C 8.88 5.92 0.77; N 8.23 5.16 1.43; C 7.17 2.34 1.98; N 7.05 2.20 3.13; C 2.41 2.61 0.78; N 1.71 1.90 1.44; C 1.73 7.70 1.95; N 1.49 7.86 3.08"}}, {"copies": 7, "per_nm²": 7.0, "each_further_copy_eV": {"rev-vdW-DF2": 3.09, "r²SCAN+rVV10": 3.42, "optB88-vdW": 2.93, "RPBE": 3.48, "range": "0.55 eV, 17% of their mean size (0.49 eV without RPBE)", "signs": "agree"}, "mean_of_all_copies_eV": {"rev-vdW-DF2": 2.55, "r²SCAN+rVV10": 2.87, "optB88-vdW": 2.41, "RPBE": 2.96}, "in_rev-vdW-DF2": {"copies_by_their_bonds": {"C to 1 Si": 4, "C to 2 Mo; N to 1 Mo": 3}, "bonds_to_the_slab_Å": {"C–Mo": "2.07 to 2.27", "C–Si": "1.84", "N–Mo": "2.35 to 2.38"}, "to_the_nearest_other_copy_Å": "3.00 to 3.11", "mean_bader_charge_e": -0.74, "work_function_eV": 7.93, "largest_move_of_a_slab_atom_Å": 0.19, "the_last_copy_is_bonded": "C to 1 Si", "the_last_copy's_wavenumbers_cm-1": "53 93 271 320 434 2160", "structure_Å": "C 4.01 5.68 1.94; N 4.24 5.48 3.07; C 5.28 9.30 0.72; N 4.60 8.56 1.37; C 8.89 5.91 0.77; N 8.23 5.14 1.41; C 6.83 2.41 1.92; N 6.43 2.40 3.02; C 2.39 2.63 0.77; N 1.67 1.91 1.41; C 9.09 0.32 1.92; N 9.10 -0.08 3.02; C 1.77 7.75 1.94; N 1.55 7.97 3.07"}}, {"copies": 10, "per_nm²": 9.9, "mean_of_all_copies_eV": {"rev-vdW-DF2": 2.79, "r²SCAN+rVV10": 3.11, "optB88-vdW": 2.66, "RPBE": 3.31}, "in_rev-vdW-DF2": {"copies_by_their_bonds": {"C to 1 Si": 5, "C to 2 Mo; N to 1 Mo": 3, "C to 2 Si; N to 1 Si": 1, "C to 2 Mo and 1 Si; N to 1 Mo and 2 Si": 1}, "bonds_to_the_slab_Å": {"C–Mo": "2.06 to 2.25", "C–Si": "1.83 to 2.29", "N–Mo": "2.34 to 2.39", "N–Si": "1.79 to 1.93"}, "to_the_nearest_other_copy_Å": "2.53 to 2.87", "mean_bader_charge_e": -0.92, "work_function_eV": 8.02, "largest_move_of_a_slab_atom_Å": 0.84, "the_last_copy_is_bonded": "C to 2 Mo; N to 1 Mo", "the_last_copy's_wavenumbers_cm-1": "131 262 352 398 515 1872", "structure_Å": "C 0.91 8.86 1.72; N 1.90 8.25 1.98; C 7.92 2.92 1.88; N 8.35 3.30 2.90; C 4.85 9.39 0.71; N 5.44 10.21 1.36; C 9.19 0.42 1.94; N 9.39 0.08 3.04; C 8.96 5.58 0.59; N 9.78 6.23 1.20; C 7.05 7.59 1.07; N 7.18 7.53 2.23; C 2.00 4.69 -0.12; N 2.48 5.83 0.43; C 5.14 3.56 1.81; N 4.83 3.05 2.81; C 4.49 6.37 2.31; N 4.44 6.48 3.47; C 2.57 2.35 0.66; N 1.84 1.66 1.31"}}, {"copies": 11, "per_nm²": 10.9, "mean_of_all_copies_eV": {"rev-vdW-DF2": 2.9, "r²SCAN+rVV10": 3.22, "optB88-vdW": 2.77, "RPBE": 3.48}, "in_rev-vdW-DF2": {"copies_by_their_bonds": {"C to 1 Si": 4, "C to 1 Mo and 2 Si; N to 2 Mo and 1 Si": 2, "C to 2 Mo and 1 Si; N to 2 Mo and 1 Si": 1, "C to 2 Mo; N to 1 Mo": 1, "N to 1 Si": 1, "C to 1 Mo; N to 2 Mo": 1, "C to 1 Mo and 1 Si; N to 2 Mo": 1}, "bonds_to_the_slab_Å": {"C–Mo": "2.08 to 2.58", "C–Si": "1.84 to 1.92", "N–Mo": "2.04 to 2.46", "N–Si": "1.70 to 1.75"}, "to_the_nearest_other_copy_Å": "2.63 to 3.09", "copies_under_a_slab_atom": 2, "mean_bader_charge_e": -1.23, "work_function_eV": 7.76, "largest_move_of_a_slab_atom_Å": 1.51, "the_last_copy_is_bonded": "C to 1 Mo and 1 Si; N to 2 Mo", "the_last_copy's_wavenumbers_cm-1": "239 256 417 466 496 1759", "structure_Å": "C 5.59 5.66 0.37; N 6.62 6.37 -0.13; C 0.81 9.57 1.94; N 1.23 9.91 2.97; C 8.57 2.45 0.39; N 9.19 3.55 -0.07; C 2.99 5.27 0.19; N 1.80 4.68 0.12; C 2.43 2.03 0.69; N 3.24 2.57 1.39; C 4.62 5.05 4.03; N 4.36 5.54 2.98; C 1.89 7.07 1.85; N 1.72 6.66 2.93; C 6.46 1.84 2.58; N 6.18 1.66 3.69; C -1.42 5.61 1.63; N -0.88 6.22 0.75; C 8.80 -0.30 1.84; N 8.50 -1.07 2.67; C 4.57 7.99 1.18; N 5.22 8.90 0.68"}}, {"copies": 12, "per_nm²": 11.9, "mean_of_all_copies_eV": {"rev-vdW-DF2": 2.98, "r²SCAN+rVV10": 3.33, "optB88-vdW": 2.85, "RPBE": 3.54}, "in_rev-vdW-DF2": {"copies_by_their_bonds": {"C to 1 Si": 7, "C to 2 Mo; N to 1 Mo": 3, "C to 2 Mo and 1 Si; N to 2 Mo and 1 Si": 2}, "bonds_to_the_slab_Å": {"C–Mo": "2.04 to 2.30", "C–Si": "1.80 to 1.92", "N–Mo": "2.13 to 2.49", "N–Si": "1.77 to 1.82"}, "to_the_nearest_other_copy_Å": "2.60 to 2.82", "mean_bader_charge_e": -0.93, "work_function_eV": 8.37, "largest_move_of_a_slab_atom_Å": 1.45, "the_last_copy_is_bonded": "C to 1 Si", "the_last_copy's_wavenumbers_cm-1": "50 176 292 343 428 2164", "structure_Å": "C 8.54 6.35 0.65; N 7.65 5.91 1.30; C 8.76 0.96 1.95; N 8.36 1.09 3.04; C 5.50 8.62 0.59; N 6.42 8.99 1.26; C 1.98 7.28 2.02; N 1.70 6.49 2.84; C 1.22 5.59 -0.13; N 2.53 5.35 0.11; C 5.38 1.19 0.02; N 6.51 1.76 0.24; C 2.42 2.60 0.74; N 1.69 1.86 1.35; C 3.77 -0.19 2.04; N 4.11 0.54 2.88; C 8.85 3.55 1.88; N 9.75 3.99 2.47; C 4.59 6.34 2.22; N 5.07 6.59 3.26; C 5.58 3.69 1.89; N 5.71 3.25 2.96; C -0.23 8.90 1.97; N -0.47 8.73 3.10"}}, {"copies": 14, "per_nm²": 13.9, "mean_of_all_copies_eV": {"rev-vdW-DF2": 3.08, "r²SCAN+rVV10": 3.41, "optB88-vdW": 2.95, "RPBE": 3.69}, "in_rev-vdW-DF2": {"copies_by_their_bonds": {"C to 1 Si": 5, "N to 1 Si": 2, "C to 2 Mo; N to 1 Mo": 2, "C to 1 Mo and 2 Si; N to 2 Mo and 1 Si": 2, "C to 2 Mo and 2 Si; N to 2 Mo and 1 Si": 1, "C to 1 Mo and 1 Si; N to 2 Mo and 1 Si": 1, "C to 2 Mo and 2 Si; N to 3 Mo and 1 Si": 1}, "bonds_to_the_slab_Å": {"C–Mo": "2.01 to 2.44", "C–Si": "1.83 to 2.12", "N–Mo": "2.04 to 2.42", "N–Si": "1.72 to 2.38"}, "to_the_nearest_other_copy_Å": "2.48 to 2.83", "copies_under_a_slab_atom": 2, "mean_bader_charge_e": -1.24, "work_function_eV": 8.16, "largest_move_of_a_slab_atom_Å": 1.76, "the_last_copy_is_bonded": "C to 2 Mo; N to 1 Mo", "the_last_copy's_wavenumbers_cm-1": "168 258 351 404 548 1810", "structure_Å": "C 4.16 3.40 3.63; N 4.10 4.16 2.72; C 0.96 9.53 1.76; N 1.63 10.02 2.59; C 1.77 2.23 0.59; N 2.14 3.05 1.37; C 6.76 1.30 2.73; N 6.49 1.00 3.82; C 8.02 3.13 0.21; N 9.23 3.61 0.12; C 7.60 4.78 3.39; N 7.05 4.52 2.37; C 1.47 7.10 1.90; N 0.85 6.61 2.77; C 3.93 6.83 3.01; N 4.19 7.53 3.90; C 5.21 5.75 0.53; N 5.51 6.90 -0.12; C 8.70 11.20 1.84; N 8.91 11.62 2.90; C 8.96 7.45 0.92; N 8.46 6.44 0.40; C 2.61 5.47 0.26; N 1.34 5.15 -0.16; C 5.56 2.75 0.45; N 4.43 2.32 -0.14; C 5.09 9.53 0.62; N 4.20 9.09 1.31"}}, {"copies": 15, "per_nm²": 14.9, "mean_of_all_copies_eV": {"rev-vdW-DF2": 3.27, "r²SCAN+rVV10": 3.63, "optB88-vdW": 3.15, "RPBE": 3.89}, "in_rev-vdW-DF2": {"copies_by_their_bonds": {"C to 1 Si": 6, "C to 2 Mo and 2 Si; N to 2 Mo and 1 Si": 3, "C to 1 Mo; N to 1 Si": 1, "C to 1 Mo and 2 Si; N to 2 Mo and 1 Si": 1, "C to 1 Mo": 1, "N to 1 Mo": 1, "C to 1 Mo and 2 Si; N to 2 Mo and 2 Si": 1, "C to 2 Mo and 2 Si; N to 1 Mo and 1 Si": 1}, "bonds_to_the_slab_Å": {"C–Mo": "2.02 to 2.69", "C–Si": "1.82 to 2.31", "N–Mo": "1.92 to 2.39", "N–Si": "1.78 to 2.27"}, "to_the_nearest_other_copy_Å": "2.43 to 2.87", "copies_under_a_slab_atom": 4, "mean_bader_charge_e": -1.28, "work_function_eV": 8.66, "largest_move_of_a_slab_atom_Å": 1.69, "the_last_copy_is_bonded": "C to 2 Mo and 2 Si; N to 1 Mo and 1 Si", "the_last_copy's_wavenumbers_cm-1": "298 450 522 595 657 1337", "structure_Å": "C 2.40 4.76 0.04; N 1.73 3.52 -0.01; C 2.76 9.18 -0.23; N 3.88 9.90 0.17; C 6.42 1.70 2.73; N 5.97 1.70 3.81; C 1.74 0.64 0.84; N 1.55 -0.19 1.67; C 3.50 4.81 3.24; N 3.53 4.58 4.38; C 7.88 3.07 0.06; N 9.16 3.39 -0.10; C 5.14 5.78 0.63; N 5.37 6.87 -0.11; C 7.25 4.72 2.61; N 7.66 4.86 3.69; C 6.24 9.30 1.12; N 6.25 8.80 2.19; C 9.26 1.44 1.80; N 9.41 2.00 2.81; C 2.64 7.45 1.96; N 3.19 7.66 2.97; C 0.48 5.24 2.09; N 0.28 5.84 1.07; C 8.12 7.39 0.56; N 8.06 6.14 0.24; C 9.31 8.03 3.09; N 9.23 7.74 4.22; C 5.40 3.10 0.62; N 4.15 3.26 0.99"}}], "denser_layers": "With 16 copies PET-MAD's relaxations left no such layer: two copies came within bonding distance (58 starts); one of the slab's atoms left its site (6 starts). DFT didn't try that count. ", "unevenness": "In rev-vdW-DF2 these counts lie above patches of a thinner and a denser layer: 12 (0.31 eV a cell). Either the copies gather into islands, or the denser layer rebuilds the face, or the cell or the search missed a lower arrangement.", "lower_structures": ["In rev-vdW-DF2, with 12 in the cell, a start in which one of the slab's atoms left its site ended 1.07 eV a cell lower, so that layer is at best metastable.", "In rev-vdW-DF2, with 14 in the cell, a start in which two copies came within bonding distance ended 2.09 eV a cell lower, so that layer is at best metastable.", "In rev-vdW-DF2, with 15 in the cell, a start in which two copies came within bonding distance ended 4.10 eV a cell lower, so that layer is at best metastable."], "whether_the_methods_agree_on_further_copies": {"margin_eV": 0.05, "on_each_member's_sign": {"agree": 5, "disagree": 0}, "on_each_pair's_order": {"agree": 9, "disagree": 0, "too_close_to_tell": 1}}, "doubts": ["Some of these results are doubtful; see the notes after them."], "notes_on_the_results": {"doubts": ["With 10, 11, 12, 14, 15 in the cell, atoms of the slab move by up to 1.8 Å, which the listed structures don't show. So those energies include a lifting of atoms or a rebuilding of the face, which wasn't searched for itself. They can lie several eV a cell above the lowest, so no further copy's energy is listed between such a row and the next."]}, "run_times": ["a search for a fragment's layers with the learned potential PET-MAD (90 atoms): 5,054 s on 16 vCPUs (AMD EPYC).", "anneals by molecular dynamics, and relaxations with a learned potential, and not DFT, 10 runs (56 to 84 atoms): 79 to 136 s each on one shared H100.", "relaxations with a learned potential, and not DFT, 10 runs (56 to 84 atoms): 1 to 2 s each on one shared H100.", "rev-vdW-DF2 relaxation of a slab in our DFT code, 37 runs (54 to 84 atoms): 20 to 953 s each on 16 vCPUs (AMD EPYC, Intel Xeon).", "rev-vdW-DF2 single point on a slab in our DFT code, with a search for lower electronic states, 12 runs (54 to 84 atoms): 17 to 1,010 s each on 16 vCPUs (AMD EPYC, Intel Xeon).", "r²SCAN+rVV10 single point on a slab in our DFT code, with a search for lower electronic states, 11 runs (54 to 84 atoms): 51 to 228 s each on 16 vCPUs (AMD EPYC, Intel Xeon).", "optB88-vdW single point on a slab in our DFT code, with a search for lower electronic states, 11 runs (54 to 84 atoms): 40 to 80 s each on 16 vCPUs (AMD EPYC, Intel Xeon).", "RPBE single point on a slab in our DFT code, with a search for lower electronic states, 11 runs (54 to 84 atoms): 27 to 57 s each on 16 vCPUs (AMD EPYC, Intel Xeon).", "rev-vdW-DF2 force constants of an adsorbate by finite differences in our DFT code, 10 runs (56 to 84 atoms): 95 to 298 s each on 16 vCPUs (AMD EPYC, Intel Xeon)."]}